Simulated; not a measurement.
{"formula": "ScVZn4", "space_group": "F-43m", "property": "relaxed structure and formation energy", "method": {"name": "r²SCAN", "program": "dft", "known_error": "On magnetic metals in our tests, it missed measured formation enthalpies by 0.08 eV per atom and volumes by 2% on average. Its competing phases and elements may have used any of our builds. Put on one zero, their energies agreed within 0.13 meV per atom in nine of ten, but about one magnetic run in fifty ended in another state."}, "notes": ["A learned potential took the relaxation's first steps, and DFT finished it. No distortion of lower symmetry was looked for, except any that an order of spins or orbitals brings, so the crystal may be unstable against one.", "In our tests the cohesive energies of 22 transition metals missed by 0.4 eV per atom on average, and a compound carries its elements' errors in proportion.", "The states at the Fermi level are averaged over about 0.1 eV.", "The formation energy is relative to hcp Sc (ferromagnetic in r²SCAN, unlike the real metal; the moments lower that metal by about 40 meV per Sc atom), bcc V and hcp Zn.", "Our list of phases has no other structure of this formula, so none was compared.", "r²SCAN can give a metal moments that are too large, or that the real one lacks, and can choose the wrong order."], "structure": {"cell": {"a": 7.162}, "sites": [["Sc", "4a", 0, 0, 0], ["V", "4c", 0.25, 0.25, 0.25], ["Zn", "16e", 0.6246, 0.6246, 0.6246]], "relaxed_in": "r²SCAN", "before_relaxation": {"source": "a calculated one from the Alexandria database", "space_group": "F-43m", "cell": {"a": 7.225}, "sites": [["Sc", "4a", 0, 0, 0], ["V", "4c", 0.25, 0.25, 0.25], ["Zn", "16e", 0.6245, 0.6245, 0.6245]]}}, "values": {"formation_energy_eV_per_atom": -0.305, "energy_above_hull_meV_per_atom": 0, "cohesive_energy_eV_per_atom": 2.74, "band_gap_eV": 0.0, "states_at_fermi_level_per_eV_per_atom": 0.32, "unenhanced_sommerfeld_coefficient_mJ_per_K2_per_mol_of_atoms": 0.76, "density_g_per_cm3": 6.46, "volume_Å3_per_atom": 15.31, "magnetic_order": "ferromagnetic", "kind_of_order_is_decided_in_this_method": true, "net_moment_μB_per_formula_unit": 3.24, "dimensions_of_bonding": 3, "is_polar": false, "nearest_neighbours_Å": {"Zn–Zn": 2.52, "Sc–Zn": 2.97, "V–Zn": 2.97}, "neighbours": {"Sc": "12 Zn at 2.97 Å and 4 V at 3.10 Å", "V": "12 Zn at 2.97 Å and 4 Sc at 3.10 Å", "Zn": "6 Zn (3 at 2.52 and 3 at 2.54 Å), 3 V at 2.97 Å and 3 Sc at 2.97 Å [icosahedron]"}, "lowest_mixture_of_other_formulas": [{"formula": "V2Zn3", "space_group": "I4/mmm", "share_of_atoms": 0.417, "formation_energy_eV_per_atom": -0.134, "structure_is_from": "Alexandria"}, {"formula": "ScZn3", "space_group": "Pnma", "share_of_atoms": 0.333, "formation_energy_eV_per_atom": -0.359, "structure_is_by_analogy": true}, {"formula": "ScZn2", "space_group": "P6/mmm", "share_of_atoms": 0.25, "formation_energy_eV_per_atom": -0.407, "structure_is_by_analogy": true}], "energy_above_that_mixture_meV_per_atom": -27}, "notes_on_the_results": {"notes": ["The hull is built from a list of measured and predicted phases of these elements, in the same method. Most of those were relaxed by a learned potential and then loosely by DFT, which in a few left the potential's cell as it was. Where a further search of such a phase's structure and magnetic order ended lower and lowers the hull, that result counts."]}, "run_times": {"relaxation_and_ground_state": ["The learned potential PET-OMat, first guess at the structure, which DFT may not use (6 atoms): 9 s on 4 vCPUs (Intel Xeon).", "r²SCAN single point, 6 runs: from 6 s (6 atoms, 8×8×8 k-mesh, light settings) to 22 s (12 atoms, 256 k-points, spin-polarised, light settings) on 4 vCPUs (AMD EPYC), summing to 75 s.", "r²SCAN single point, 4 runs (spin-polarised): from 14 s (24 atoms, 128 k-points, light settings) to 31 s (24 atoms, 256 k-points) on 16 vCPUs (AMD EPYC), summing to 77 s.", "r²SCAN relaxation (6 atoms, 432 k-points, spin-polarised, 4 steps): 14 s on 4 vCPUs (AMD EPYC).", "r²SCAN relaxation, 2 runs (spin-polarised, 4 steps): 12 s (12 atoms, 242 k-points) and 22 s (24 atoms, 121 k-points) on 16 vCPUs (AMD EPYC).", "r²SCAN single point with band energies (6 atoms, 1,024 k-points, bands at 96 k-points, spin-polarised): 23 s on 4 vCPUs (AMD EPYC).", "Together these used 38 vCPU-minutes."]}}